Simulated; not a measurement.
{"formula": "MnGa2O4", "space_group": "Fd-3m", "property": "quasiparticle band gap", "method": {"name": "G₀W₀ from r²SCAN, without phonons or spin–orbit coupling, but for the values that name the coupling", "program": "VASP 6.6.1", "known_error": "In our tests on 16 magnetic insulators of 3d metals, G₀W₀ from r²SCAN missed the measured gap, mostly an optical one, by 0.35 eV on average and by 1.1 at worst, and was usually too narrow."}, "notes": ["The d orbitals of Mn are filled as in the ground state, but neither r²SCAN nor G₀W₀ has a U.", "Excitations within a partly filled d shell can absorb light far below this gap.", "VASP gives the quasiparticle levels, in the ground state's magnetic order, and our own scripts extrapolate them in k-points and basis and interpolate them between k-points.", "Coordinates of k are in the reciprocal axes of the conventional cell.", "The remaining notes are on the crystal's structure and ground state.", "r²SCAN+U can choose the wrong magnetic order, or give one to a crystal that really has none."], "caution": "Some of these results are doubtful; see the notes after them.", "values": {"band_gap_eV": 3.47, "gap_type": "indirect, but nearly direct", "valence_top_at": "near k = (0.29, 0.29, 0)", "conduction_bottom_at": "Γ", "least_direct_gap_eV": 3.48, "least_direct_gap_at": "Γ", "numerical_error_eV": 0.11, "band_gap_with_spin_orbit_eV": 3.47, "band_gap_in_r²SCAN_eV": 1.76, "quasiparticle_weight_at_valence_top": 0.75, "quasiparticle_weight_at_conduction_bottom": 0.84}, "structure": {"origin_choice": 2, "cell": {"a": 8.454}, "sites": [["Mn", "8a", 0.125, 0.125, 0.125], ["Ga", "16d", 0.5, 0.5, 0.5], ["O", "32e", 0.2642, 0.2642, 0.2642]], "relaxed_in": "r²SCAN+U (U = 1.7 eV on Mn)", "starting_structure": "a calculated one from the Open Quantum Materials Database"}, "ground_state": {"method": "r²SCAN+U", "program": "our DFT code", "energy_above_hull_meV_per_atom": 0, "band_gap_eV": 2.27, "magnetic_order": "antiferromagnetic"}, "notes_on_the_results": {"notes": ["Other k-points, in another valley or along a flat band, lie so near an edge in energy that whether the gap is direct is too close to tell.", "By their charge within the atoms' spheres, at the nearest k-points that were calculated, the states at the top are 56% Mn d and 28% O p, and those at the bottom 24% O s and 21% Ga s. At the bottom, most of the charge lies between the spheres. At the k-points that were calculated, the lowest empty level with 35% or more of its charge in d orbitals lies 2.96 eV above the bottom. It has 50% in them, with most on Mn. In r²SCAN that margin is 2.29 eV. In these runs r²SCAN's own gap is 1.76 eV. The electrons' permittivity ε∞, in the RPA on r²SCAN's orbitals, is 3.8 on the finest mesh. The quasiparticles' weights Z are 0.75 at the top and 0.84 at the bottom.", "Convergence: meshes of 4, 32 and 64 k-points, with the screening and the empty bands cut off at 100 eV, put the two edge states 3.21 eV apart. Extrapolating the mesh changes that by 0.00 eV, and extrapolating the basis by +0.25 eV. These steps are numerical, and only their sum is G₀W₀'s gap. The basis's effect was found on a coarse mesh, with cutoffs of up to 370 eV, and carried to these states by a fit on their orbitals. The gap's numerical error is about ±0.11 eV, mostly from the basis.", "With spin–orbit coupling and the spins along c, the gap is 3.47 eV and the lowest empty d level lies 2.97 eV above the bottom. The shifts are those of like states in self-consistent r²SCAN+U, at the edges' k-points and others near them in energy. That run has a U of 4 eV, starts from the collinear filling of the d orbitals, and tries no other."]}, "run_times": {"this_property": ["Our DFT code, r²SCAN+U single point with band energies (14 atoms, 7×7×7 k-mesh, bands at 4 k-points, spin-polarised): 22 s on 4 vCPUs (AMD EPYC)."]}}